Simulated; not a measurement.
{"formula": "RbTl2NbBr8", "space_group": "P2/m", "property": "relaxed structure and formation energy", "method": {"name": "r²SCAN+rVV10", "program": "our DFT code"}, "notes": ["The values with spin–orbit coupling rest on a further run, with no atom moved. All the others leave it out. In our tests on six compounds, our DFT code and VASP differed by 0.01 eV per atom on average in the coupling's effect on the formation energy.", "The hull is built from a list of measured and predicted phases of these elements, in the same method. Most of those were relaxed by a learned potential and then loosely by DFT, which in a few left the potential's cell as it was.", "In our tests the cohesive energies of 22 transition metals missed by 0.4 eV per atom on average, and a compound carries its elements' errors in proportion.", "Without spin–orbit coupling, which lowers free atoms of Tl, Pb, Bi and Po, the cohesive energy is too high.", "A label such as Br1 counts that element's sites, in the structure's order.", "Our list of phases has no other structure of this formula, so none was compared."], "caution": "Some of these results are doubtful; see the notes after them.", "values": {"formation_energy_eV_per_atom": -1.112, "energy_above_hull_meV_per_atom": 68, "cohesive_energy_eV_per_atom": 3.13, "band_gap_eV": 0.75, "gap_is_direct": false, "least_direct_gap_eV": 0.78, "density_g_per_cm3": 4.89, "volume_Å3_per_atom": 34.69, "magnetic_order": "none", "formation_energy_with_spin_orbit_eV_per_atom": -1.086, "band_gap_with_spin_orbit_eV": 0.73, "least_direct_gap_with_spin_orbit_eV": 0.75, "dimensions_of_bonding": 3, "is_polar": false, "nearest_neighbours_Å": {"Nb–Br": 2.5, "Tl–Br": 3.03, "Rb–Br": 3.49}, "neighbours": {"Rb": "8 Br (2 at 3.49, 4 at 3.55 and 2 at 3.81 Å)", "Tl": "6 Br (2 at 3.03, 2 at 3.32 and 2 at 3.34 Å)", "Nb": "6 Br (2 at 2.50 and 4 at 2.55 Å) [NbBr₆ octahedron]", "Br1": "2 Tl at 3.03 Å (96° apart) and 2 Rb at 3.49 and 3.81 Å", "Br2": "1 Nb at 2.50 Å and 2 Tl at 3.34 Å", "Br3": "1 Nb at 2.55 Å, 1 Tl at 3.32 Å and 1 Rb at 3.55 Å"}, "lowest_mixture_of_other_formulas": [{"formula": "RbNbBr6", "space_group": "C2/c", "share_of_atoms": 0.667, "formation_energy_eV_per_atom": -1.293, "structure_is_by_analogy": true}, {"formula": "TlBr", "space_group": "Pm-3m", "share_of_atoms": 0.333, "formation_energy_eV_per_atom": -0.954, "structure_is_from": "the Materials Project"}], "energy_above_that_mixture_meV_per_atom": 68}, "structure": {"cell": {"a": 6.199, "b": 9.725, "c": 7.587, "beta": 114.48}, "sites": [["Rb", "1a", 0, 0, 0], ["Tl", "2k", 0, 0.2317, 0.5], ["Nb", "1b", 0, 0.5, 0], ["Br", "2m", 0.3283, 0, 0.7207], ["Br", "2n", 0.2275, 0.5, 0.7937], ["Br", "4o", 0.271, 0.3143, 0.2174]], "relaxed_in": "r²SCAN+rVV10", "before_relaxation": {"source": "a calculated one from the Alexandria database", "space_group": "P2/m", "cell": {"a": 6.609, "b": 9.752, "c": 8.106, "beta": 111.91}, "sites": [["Rb", "1a", 0, 0, 0], ["Tl", "2k", 0, 0.2335, 0.5], ["Nb", "1b", 0, 0.5, 0], ["Br", "2m", 0.2836, 0, 0.7202], ["Br", "2n", 0.2313, 0.5, 0.8116], ["Br", "4o", 0.2451, 0.3148, 0.2031]]}}, "notes_on_the_results": {"notes": ["DFT reaches this structure both by itself and after a learned potential has taken the relaxation's first steps. No distortion of lower symmetry was looked for, except any that an order of spins or orbitals brings, so the crystal may be unstable against one.", "Through its 6 Br, Tl shares edges with 2 Tl and 2 Nb. Through its 6 Br, Nb shares edges with 4 Tl. That count leaves out Rb.", "The crystal's strongest bonds, judged by their lengths, formed layers before its relaxation, and now form a three-dimensional network. A bond that joins them, Rb–Br, has shortened from 4.42 to 3.81 Å.", "The formation energy is relative to bcc Rb, hcp Tl, bcc Nb and solid Br₂.", "No moments survive from a start with parallel spins.", "The band gap is indirect, from Γ to the zone-boundary point k = (0.5, 0.5, 0). The least direct gap lies at Γ. Here k is in the reciprocal axes of the conventional cell.", "At its size, the gap in r²SCAN+rVV10 is typically 20 to 40% too narrow, by our tests, and can be under half the real one."], "on_the_method": {"known_error": "On compounds with a large volume per atom in our tests, it missed measured formation enthalpies by 0.06 eV per atom and volumes by 1.7% on average. Its competing phases and elements may have used any of our builds. Put on one zero, their energies agreed within 0.13 meV per atom in nine of ten, but about one magnetic run in fifty ended in another state."}}, "run_times": {"relaxation_and_ground_state": ["The learned potential PET-MAD, first guess at the structure, which DFT may not use (12 atoms): 14 s on 4 vCPUs (Intel Xeon).", "Our DFT code, r²SCAN+rVV10 single point, 3 runs (12 atoms): from 15 s (20 k-points, spin-polarised) to 15 s (32 k-points) on 4 vCPUs (Intel Xeon), summing to 45 s.", "Our DFT code, r²SCAN+rVV10 single point, 3 runs (12 atoms): from 7 s to 9 s (both of those: 96 k-points) on 16 vCPUs (Intel Xeon), summing to 23 s.", "Our DFT code, r²SCAN+rVV10 relaxation, 4 runs (12 atoms): from 6 s (20 k-points, 6 steps) to 10 s (48 k-points, 4 steps) on 16 vCPUs (Intel Xeon), summing to 31 s.", "Our DFT code, r²SCAN+rVV10 single point with band energies, 2 runs (12 atoms, 60 k-points): 11 s (bands at 34 k-points) and 18 s (bands at 123 k-points) on 16 vCPUs (Intel Xeon).", "Our DFT code, r²SCAN+rVV10+SOC single point with band energies (12 atoms, 32 k-points, bands at 10 k-points): 12 s on 16 vCPUs (Intel Xeon).", "Together these used 29 vCPU-minutes."]}}